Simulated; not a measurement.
{"title": "Si₃H₈(g) + H* → SiH₃* + Si₂H₆(g), at a surface Si atom on H-covered Si(001)-2×1, with one Ge atom just under the site", "sort": "exchange with a surface group", "process": "epitaxy on Si from the vapour, or its doping, pretreatment or contamination", "equation": "Si₃H₈(g) + H* → SiH₃* + Si₂H₆(g)", "surface": "H-covered Si(001)-2×1, with one Ge atom just under the site: rows of dimers, eight to a cell. Each dangling bond bears H. The site is a surface Si atom. In the equation, * marks a group on the surface.", "molecules": ["trisilane"], "series": [{"series": "exchange with a surface group, as a guest atom changes (reaction: Si₃H₈(g) + H* → SiH₃* + Si₂H₆(g); crystal: Si; face: (001)-2×1; cover of the other sites: H; at a surface Si atom)", "what_changes": "a guest atom", "here": "with one Ge atom just under the site"}, {"series": "exchange with a surface group, as the reaction changes (crystal: Si; face: (001)-2×1; cover of the other sites: H; a guest atom: with one Ge atom just under the site; at a surface Si atom)", "what_changes": "the reaction", "here": "Si₃H₈(g) + H* → SiH₃* + Si₂H₆(g)"}], "method": {"slab": "The slab has 7 atomic layers, and was built at the bulk's r²SCAN+rVV10 lattice constants. Its lowest two layers are held, as is the underside's ending of H. The top's reconstruction and cover were chosen, and weren't tested against others. For this record DFT relaxed all but the 64 held atoms of the slab's 160 (GeSi₁₁₁H₄₈), in a periodic cell of 15.37 by 15.37 Å at 90° (2.36 nm²) that is 27.5 Å high.", "dft": "Plane-wave PAW DFT in our DFT code, with a cutoff of 510 eV (around which the plane waves fade out), the single k-point (0.25, 0.25), Gaussian smearing of 0.02 eV and a dipole correction. Each gas is one molecule in a box, at the same cutoff. Structures were converged on r²SCAN+rVV10's own forces, to 0.03 eV/Å unless a doubt says otherwise, by our optimiser, in which a learned potential only chooses the next point. Each energy is then a single point with a search for lower electronic states, magnetic ones included. The values in HSE06-D3(BJ), rev-vdW-DF2, RPBE and ωB97M-V are such single points on r²SCAN+rVV10's structures, and not those methods' own minima or saddles. RPBE has no dispersion term, so can put a state that dispersion binds, as it does a large adsorbed molecule, far too high.", "search": "Paths were searched with the potential PET-MAD (PET-MAD-S 1.6, learned from r²SCAN without spin), with D3(BJ) added. From 2 choices of reacting atoms it relaxed 112 poses with the bonds half made, tried to climb from 18 of them to saddles, and drove the bonds from 10 other starts, and found 10 paths, repeats included. The choices were of these sorts: the two bonds swap partners; the molecule's Si atom gives one of its own H atoms to the leaving group, and takes the surface's. 5 of the lowest paths were then tried in DFT. The record gives one that runs downhill from the gas if there is one, and otherwise the lowest, preferring those without side reactions. Each saddle has a negative curvature in DFT, and was followed down on both sides. A lower path, or another reaction altogether, may exist. Any barrier between the gas and the path's start wasn't searched for in DFT.", "clusters": "A value “on a cluster” is the slab's in ωB97M-V, plus the named method's less ωB97M-V's on H18GeSi6, which is cut from each structure around the reacting atoms, with H on its 8 cut bonds. A gas is its own cluster. Those runs are our DFT code's, all-electron and scalar-relativistic, with the functionals in x2c-TZVPPall with added diffuse functions, and with no counterpoise correction. CCSD(T) is on restricted Hartree–Fock orbitals, with a frozen core and frozen natural orbitals, in x2c-TZVPPall, and MP2 adds the step to x2c-QZVPPall with diffuse functions, without extrapolating. Whatever the cluster leaves out, such as most of a molecule's binding by dispersion, stays the hybrid's. As a test of the cut, the change from r²SCAN+rVV10 to ωB97M-V in the barrier differs by 0.07 eV between cluster and slab, or 4% of that value.", "zero_point_terms": "They are harmonic, from the vibrations of 17 atoms at and around the reacting bonds, with all the others held. Each is for r²SCAN+rVV10's own states, and needn't suit a method whose value is between others.", "warnings": "The optimiser's points go through the program's interface for dynamics, which can warn of a trajectory's energy whenever the search jumps to an unrelated structure. A real change of electronic state at a given structure shows against its single point, and is then listed as a doubt."}, "known_errors": ["This sort of step hasn't been checked against measurements. Where 17 of our saddles' energies from the gas were set against experiments, mostly for small molecules on silicon and metals, r²SCAN+rVV10 was off by 0.38 eV on average (70% of their mean size), and too low in 16. On the same structures the error was 0.30 eV (55%) in rev-vdW-DF2, 0.28 eV (51%) in RPBE.", "In 94 random steps of this kind, a second search with two to four times the tries found a path more than 0.1 eV lower, or one with no barrier, in 6, where barriers averaged 1.0 eV. Six slower ones hadn't ended, and neither search can find a mechanism that wasn't among its routes.", "On our structures, mostly of non-metals, VASP's single points repeated 133 of r²SCAN+rVV10's barriers to 0.008 eV on average (1% of their mean size), and 159 reaction energies to 0.012 eV (1%). A finer k-mesh moved such values by under 0.01 eV on average (under 1%), and by 0.17 eV at most.", "Energies are electronic ones, extrapolated to no smearing, with no zero-point, thermal or entropy terms and no spin–orbit coupling. They hold for this slab and coverage, and the slab's size wasn't varied for this case."], "doubts": ["Some of these results are doubtful; see the notes after them."], "reacting_bonds": {"site_and_mechanism": "the molecule's Si atom gives one of its own H atoms to the leaving group, and takes the surface's", "bonds_to_form": ["Si162–Si11", "Si162–H159", "H163–Si161"], "bonds_to_break": ["Si162–Si161", "Si162–H163", "Si11–H159"]}, "outcome": "One saddle was found on the path.", "values": [{"quantity": "barrier", "definition": "The energy of the saddle less that of the adsorbed complex. The path itself starts 1.74 eV above the latter, and no barrier between those two was calculated.", "eV": {"r²SCAN+rVV10": 1.9, "CCSD(T) on a cluster": 2.06, "HSE06-D3(BJ)": 1.93, "rev-vdW-DF2": 1.75, "RPBE": 1.56, "ωB97M-V": 1.96}, "agreement": "The slab's 4 methods with dispersion span 0.21 eV, or 11% of r²SCAN+rVV10's value.", "zero_point_term_to_add_eV": {"r²SCAN+rVV10": -0.05}}, {"quantity": "saddle's energy from the gas", "definition": "The energy of the saddle less that of the reactants apart. It's negative where the saddle lies below the gas's level.", "eV": {"r²SCAN+rVV10": 1.48, "CCSD(T) on a cluster": 1.46, "HSE06-D3(BJ)": 1.27, "rev-vdW-DF2": 1.3, "RPBE": 2.0, "ωB97M-V": 1.35}, "agreement": "The slab's 4 methods with dispersion agree on the sign, and span 0.21 eV, or 14% of r²SCAN+rVV10's value. RPBE, without dispersion, has the same sign as r²SCAN+rVV10.", "zero_point_term_to_add_eV": {"r²SCAN+rVV10": -0.02}}, {"quantity": "reverse barrier", "definition": "The energy of the saddle less that of the path's end.", "eV": {"r²SCAN+rVV10": 2.0, "CCSD(T) on a cluster": 2.14, "HSE06-D3(BJ)": 2.04, "rev-vdW-DF2": 1.87, "RPBE": 1.75, "ωB97M-V": 2.03}, "agreement": "The slab's 4 methods with dispersion span 0.17 eV, or 8% of r²SCAN+rVV10's value.", "zero_point_term_to_add_eV": {"r²SCAN+rVV10": -0.05}}, {"quantity": "largest rise", "definition": "Each method's own largest rise from one state to a later one, between the reactants and the products, among the states that it calculated. In r²SCAN+rVV10 it's from the adsorbed complex to the saddle.", "eV": {"r²SCAN+rVV10": 1.9, "CCSD(T) on a cluster": 2.06, "HSE06-D3(BJ)": 1.93, "rev-vdW-DF2": 1.75, "RPBE": 2.0, "ωB97M-V": 1.96}, "agreement": "The slab's 4 methods with dispersion span 0.21 eV, or 11% of r²SCAN+rVV10's value.", "zero_point_term_to_add_eV": {"r²SCAN+rVV10": -0.05}}, {"quantity": "adsorption energy", "definition": "The energy of the adsorbed complex less that of the reactants apart. It's negative where the gas binds, before it reacts. Only places near the reacting sites were searched.", "eV": {"r²SCAN+rVV10": -0.43, "CCSD(T) on a cluster": -0.6, "HSE06-D3(BJ)": -0.66, "rev-vdW-DF2": -0.45, "RPBE": 0.44, "ωB97M-V": -0.61}, "agreement": "The slab's 4 methods with dispersion agree on the sign, and span 0.23 eV, or 53% of r²SCAN+rVV10's value. RPBE, without dispersion, has the opposite sign to r²SCAN+rVV10.", "zero_point_term_to_add_eV": {"r²SCAN+rVV10": 0.03}}, {"quantity": "reaction energy", "definition": "The energy of the products apart less that of the reactants apart. It's negative where the step releases energy. The surface after was relaxed from this path's end, and may not be in its lowest form.", "eV": {"r²SCAN+rVV10": -0.23, "CCSD(T) on a cluster": -0.27, "HSE06-D3(BJ)": -0.32, "rev-vdW-DF2": -0.26, "RPBE": -0.07, "ωB97M-V": -0.27}, "agreement": "The slab's 4 methods with dispersion agree on the sign, and span 0.09 eV, or 39% of r²SCAN+rVV10's value. RPBE, without dispersion, has the same sign as r²SCAN+rVV10.", "zero_point_term_to_add_eV": {"r²SCAN+rVV10": 0.0}}, {"quantity": "reaction energy before anything leaves", "definition": "The energy of the path's end less that of the reactants apart.", "eV": {"r²SCAN+rVV10": -0.52, "CCSD(T) on a cluster": -0.68, "HSE06-D3(BJ)": -0.77, "rev-vdW-DF2": -0.56, "RPBE": 0.25, "ωB97M-V": -0.69}, "agreement": "The slab's 4 methods with dispersion agree on the sign, and span 0.25 eV, or 48% of r²SCAN+rVV10's value. RPBE, without dispersion, has the opposite sign to r²SCAN+rVV10.", "zero_point_term_to_add_eV": {"r²SCAN+rVV10": 0.03}}, {"quantity": "desorption energy of what leaves", "definition": "The energy of the products apart less that of the path's end. It includes the surface's relaxation afterwards, and no barrier to it was searched for.", "eV": {"r²SCAN+rVV10": 0.3, "CCSD(T) on a cluster": 0.41, "HSE06-D3(BJ)": 0.45, "rev-vdW-DF2": 0.3, "RPBE": -0.32, "ωB97M-V": 0.42}, "agreement": "The slab's 4 methods with dispersion agree on the sign, and span 0.15 eV, or 50% of r²SCAN+rVV10's value. RPBE, without dispersion, has the opposite sign to r²SCAN+rVV10.", "zero_point_term_to_add_eV": {"r²SCAN+rVV10": -0.04}}], "rate_constants": {"about": "log₁₀ of rates in s⁻¹ over one saddle at one site, by harmonic transition-state theory. Each takes its method's energies, and r²SCAN+rVV10's quantum vibrations of the atoms that the zero-point terms cover, with those under 50 cm⁻¹ raised to that. The spread is that of the methods with dispersion. It isn't the whole error, since tunnelling, other paths, anharmonic motion and the other atoms' entropy are left out. None is given where a barrier is too low for the theory, or from a molecule that the method binds by under 3kT. They haven't been checked against measurements, and aren't rates of growth or etching.", "tables": [{"of": "From the gas over the saddle. It's for a free site and an ideal gas at 1 Torr, and holds while adsorbed molecules mostly desorb again. None is given where they would mostly fill the site.", "rates": [{"celsius": 400, "log10_per_second": {"r²SCAN+rVV10": -10.3, "CCSD(T) on a cluster": -10.2, "HSE06-D3(BJ)": -8.7, "rev-vdW-DF2": -9.0, "RPBE": -14.2, "ωB97M-V": -9.3}, "spread_in_decades": 1.6}, {"celsius": 600, "log10_per_second": {"r²SCAN+rVV10": -7.6, "CCSD(T) on a cluster": -7.5, "HSE06-D3(BJ)": -6.4, "rev-vdW-DF2": -6.6, "RPBE": -10.6, "ωB97M-V": -6.9}, "spread_in_decades": 1.2}, {"celsius": 800, "log10_per_second": {"r²SCAN+rVV10": -5.9, "CCSD(T) on a cluster": -5.8, "HSE06-D3(BJ)": -4.9, "rev-vdW-DF2": -5.1, "RPBE": -8.4, "ωB97M-V": -5.3}, "spread_in_decades": 1.0}, {"celsius": 1000, "log10_per_second": {"r²SCAN+rVV10": -4.7, "CCSD(T) on a cluster": -4.6, "HSE06-D3(BJ)": -3.8, "rev-vdW-DF2": -4.0, "RPBE": -6.8, "ωB97M-V": -4.2}, "spread_in_decades": 0.9}]}, {"of": "From the adsorbed complex over the saddle. The molecule can desorb instead, so this doesn't rank gases by how readily they react.", "rates": [{"celsius": 400, "log10_per_second": {"r²SCAN+rVV10": -1.3, "CCSD(T) on a cluster": -2.4, "HSE06-D3(BJ)": -1.4, "rev-vdW-DF2": -0.1, "RPBE": null, "ωB97M-V": -1.6}, "spread_in_decades": 2.3}, {"celsius": 600, "log10_per_second": {"r²SCAN+rVV10": 1.9, "CCSD(T) on a cluster": 1.0, "HSE06-D3(BJ)": 1.8, "rev-vdW-DF2": 2.8, "RPBE": null, "ωB97M-V": 1.6}, "spread_in_decades": 1.8}, {"celsius": 800, "log10_per_second": {"r²SCAN+rVV10": 4.0, "CCSD(T) on a cluster": 3.2, "HSE06-D3(BJ)": 3.9, "rev-vdW-DF2": 4.7, "RPBE": null, "ωB97M-V": 3.7}, "spread_in_decades": 1.5}, {"celsius": 1000, "log10_per_second": {"r²SCAN+rVV10": 5.3, "CCSD(T) on a cluster": 4.7, "HSE06-D3(BJ)": 5.2, "rev-vdW-DF2": 5.9, "RPBE": null, "ωB97M-V": 5.1}, "spread_in_decades": 1.2}]}, {"of": "Backwards from the path's end over the saddle. The molecule can desorb instead, so this doesn't rank gases by how readily they react.", "rates": [{"celsius": 400, "log10_per_second": {"r²SCAN+rVV10": -2.7, "CCSD(T) on a cluster": -3.8, "HSE06-D3(BJ)": -3.0, "rev-vdW-DF2": -1.7, "RPBE": null, "ωB97M-V": -2.9}, "spread_in_decades": 2.1}, {"celsius": 600, "log10_per_second": {"r²SCAN+rVV10": 0.6, "CCSD(T) on a cluster": -0.2, "HSE06-D3(BJ)": 0.4, "rev-vdW-DF2": 1.4, "RPBE": null, "ωB97M-V": 0.5}, "spread_in_decades": 1.6}, {"celsius": 800, "log10_per_second": {"r²SCAN+rVV10": null, "CCSD(T) on a cluster": 2.1, "HSE06-D3(BJ)": 2.6, "rev-vdW-DF2": null, "RPBE": null, "ωB97M-V": 2.6}}, {"celsius": 1000, "log10_per_second": {"r²SCAN+rVV10": null, "CCSD(T) on a cluster": 3.6, "HSE06-D3(BJ)": 4.0, "rev-vdW-DF2": null, "RPBE": null, "ωB97M-V": 4.1}}]}]}, "states": {"about": "All of these are r²SCAN+rVV10's, unless a key names another method. An atom's number is its place in the cell, and a bonded neighbour is any atom within about 1.3 times the sum of the covalent radii, which at a saddle can be a mere contact. Energies count from the surface before the step, with any arriving gas far away. An imaginary wavenumber is from DFT's curvature along a direction that the optimiser's model gave, so its size is a lower limit. Stiff vibrations are the harmonic ones above 1300 cm⁻¹, of the atoms around the reacting bonds alone. Bader's charges are left out where their basins were doubtful, and on a slab with covalent bonds between like atoms, where their signs can mislead. Löwdin's are on another scale, and are too positive by the electrons that their orbitals miss, as their mean shows. A slab's gap and edges are those of the whole thin slab at its k-points, surface states and underside included, so they aren't the material's own. Those points omit Γ, so they can overstate even the slab's gap, and serve only to compare states. Where a molecule has no bound empty level, its LUMO is a state of its box. The dipole is the whole cell's, and is positive where its positive end is on top.", "in_order": [{"state": "the surface before the step", "is": "a minimum", "lengths_Å": {"Si11–H159": 1.49}, "stiff_vibrations_per_cm": [2155, 2162], "bonded_neighbours_Å": {"Si11": "H159 1.49, Si27 2.35, Si12 2.41, Ge23 2.39", "H159": "Si11 1.49"}, "loewdin_charges_e": {"Si11": 0.18, "H159": -0.04, "mean of all atoms": 0.04}, "gap_eV": {"r²SCAN+rVV10": 1.98, "HSE06-D3(BJ)": 2.44}, "band_edges_from_the_vacuum_eV": {"r²SCAN+rVV10": {"highest_filled": -5.37, "lowest_empty": -3.39}, "HSE06-D3(BJ)": {"highest_filled": -5.62, "lowest_empty": -3.18}}, "dipole_e_Å": 0.21}, {"state": "the arriving gas", "is": "a molecule of Si₃H₈", "lengths_Å": {"H163–Si161": 3.19, "Si162–Si161": 2.34, "Si162–H163": 1.48}, "stiff_vibrations_per_cm": [2191, 2198, 2209, 2213, 2217, 2218, 2220, 2222], "bonded_neighbours_Å": {"Si161": "H171 1.49, H170 1.49, Si162 2.34, Si166 2.34", "Si162": "H163 1.48, H165 1.49, H164 1.49, Si161 2.34", "H163": "Si162 1.48"}, "loewdin_charges_e": {"Si161": 0.24, "Si162": 0.4, "H163": -0.06, "mean of all atoms": 0.05}, "homo_lumo_gap_eV": {"r²SCAN+rVV10": 6.35, "HSE06-D3(BJ)": 6.88}}, {"state": "the adsorbed complex", "is": "a minimum off the path, the lowest that was found with the gas whole, which may lie at another site", "energy_eV": -0.43, "lengths_Å": {"H163–Si161": 3.2, "Si162–Si161": 2.34, "Si162–H163": 1.49, "Si166–H157": 2.76, "Si161–H157": 2.81}, "bonded_neighbours_Å": {"H157": "Si15 1.49", "Si161": "H171 1.49, H170 1.49, Si162 2.34, Si166 2.35", "Si162": "H163 1.49, H164 1.49, H165 1.49, Si161 2.34", "H163": "Si162 1.49", "Si166": "H168 1.49, H169 1.49, H167 1.49, Si161 2.35"}, "loewdin_charges_e": {"H157": -0.08, "Si161": 0.22, "Si162": 0.39, "H163": -0.06, "Si166": 0.38, "mean of all atoms": 0.04}, "gap_eV": {"r²SCAN+rVV10": 1.98, "HSE06-D3(BJ)": 2.43}, "dipole_e_Å": 0.18}, {"state": "the path's start", "is": "a minimum", "energy_eV": 1.32, "lengths_Å": {"Si162–Si11": 4.1, "Si162–H159": 3.17, "H163–Si161": 2.02, "Si162–Si161": 2.51, "Si162–H163": 1.52, "Si11–H159": 1.49}}, {"state": "the saddle", "is": "a saddle", "energy_eV": 1.48, "lengths_Å": {"Si162–Si11": 3.31, "Si162–H159": 2.09, "H163–Si161": 1.59, "Si162–Si161": 2.92, "Si162–H163": 1.72, "Si11–H159": 1.53}, "angles_deg": {"Si161–Si162–Si11": 130, "H163–Si162–Si11": 157, "H159–Si11–Si162": 28, "Si161–Si162–H159": 150, "H163–Si162–H159": 177, "Si11–H159–Si162": 132, "Si162–Si161–H163": 29, "Si162–H163–Si161": 124}, "imaginary_wavenumber_per_cm": 43, "bonded_neighbours_Å": {"Si11": "H159 1.53, Si27 2.35, Si12 2.40, Ge23 2.39", "H159": "Si11 1.53", "Si161": "H170 1.48, H171 1.49, H163 1.59, Si166 2.33, Si162 2.92", "Si162": "H165 1.52, H164 1.53, H163 1.72, Si161 2.92", "H163": "Si161 1.59, Si162 1.72"}, "loewdin_charges_e": {"Si11": 0.21, "H159": -0.07, "Si161": 0.48, "Si162": 0.11, "H163": -0.06, "mean of all atoms": 0.04}, "gap_eV": {"r²SCAN+rVV10": 1.97, "HSE06-D3(BJ)": 2.43}, "dipole_e_Å": 0.22}, {"state": "the path's end", "is": "a minimum", "energy_eV": -0.52, "lengths_Å": {"Si162–Si11": 2.34, "Si162–H159": 1.49, "H163–Si161": 1.49, "Si162–Si161": 4.39, "Si162–H163": 3.19, "Si11–H159": 3.15}, "bonded_neighbours_Å": {"Si11": "Si162 2.34, Si27 2.36, Si12 2.40, Ge23 2.40", "H159": "Si162 1.49", "Si161": "H170 1.48, H171 1.49, H163 1.49, Si166 2.34", "Si162": "H164 1.49, H165 1.49, H159 1.49, Si11 2.34", "H163": "Si161 1.49"}, "loewdin_charges_e": {"Si11": 0.03, "H159": -0.07, "Si161": 0.39, "Si162": 0.4, "H163": -0.1, "mean of all atoms": 0.04}, "gap_eV": {"r²SCAN+rVV10": 1.98, "HSE06-D3(BJ)": 2.43}, "dipole_e_Å": 0.21}, {"state": "the surface after the step", "is": "a minimum", "lengths_Å": {"Si162–Si11": 2.33, "Si162–H159": 1.49, "Si11–H159": 3.17}, "stiff_vibrations_per_cm": [2152, 2198, 2208, 2210], "bonded_neighbours_Å": {"Si11": "Si162 2.33, Si27 2.35, Si12 2.41, Ge23 2.40", "H159": "Si162 1.49", "Si162": "H164 1.49, H165 1.49, H159 1.49, Si11 2.33"}, "loewdin_charges_e": {"Si11": 0.03, "H159": -0.07, "Si162": 0.41, "mean of all atoms": 0.04}, "gap_eV": {"r²SCAN+rVV10": 1.98, "HSE06-D3(BJ)": 2.44}, "band_edges_from_the_vacuum_eV": {"r²SCAN+rVV10": {"highest_filled": -5.37, "lowest_empty": -3.39}, "HSE06-D3(BJ)": {"highest_filled": -5.63, "lowest_empty": -3.19}}, "dipole_e_Å": 0.2}, {"state": "the leaving gas", "is": "a molecule of Si₂H₆", "lengths_Å": {"H163–Si161": 1.48}, "stiff_vibrations_per_cm": [2208, 2215, 2216, 2217, 2225, 2226], "bonded_neighbours_Å": {"Si161": "H170 1.48, H163 1.48, H171 1.48, Si166 2.33", "H163": "Si161 1.48"}, "loewdin_charges_e": {"Si161": 0.4, "H163": -0.07, "mean of all atoms": 0.05}, "homo_lumo_gap_eV": {"r²SCAN+rVV10": 7.19, "HSE06-D3(BJ)": 7.48}}]}, "structures": {"about": "Positions in Å of the reacting groups and the atoms that hold them, with the vacuum along +z. The slab is periodic in its plane, so two bonded atoms may be printed a cell apart. The minima and saddles are r²SCAN+rVV10's.", "the path's start": "Si11 8.40 7.71 15.01; Si12 10.81 7.68 14.99; Ge23 7.77 5.76 13.78; Si27 7.80 9.62 13.78; H159 7.87 7.70 16.40; Si161 11.78 10.14 19.18; Si162 9.54 9.14 18.68; H163 9.84 10.19 19.74; H164 10.25 9.83 17.53; H165 10.64 8.17 19.07; Si166 13.50 9.22 17.88; H167 14.82 9.73 18.34; H168 13.49 7.74 18.04; H169 13.35 9.55 16.44; H170 11.72 11.62 18.98; H171 12.13 9.91 20.61", "the saddle": "Si11 8.45 7.71 14.99; Si12 10.85 7.67 14.97; Ge23 7.77 5.75 13.80; Si27 7.80 9.62 13.79; H159 7.92 7.74 16.43; Si161 10.60 10.33 19.52; Si162 8.56 8.77 18.13; H163 9.18 9.63 19.49; H164 9.42 9.64 17.21; H165 9.61 7.70 18.30; Si166 12.54 9.32 18.69; H167 13.70 9.93 19.38; H168 12.52 7.86 18.97; H169 12.68 9.55 17.23; H170 10.35 11.67 18.96; H171 10.70 10.44 21.00", "the path's end": "Si11 8.40 7.71 15.03; Si12 10.81 7.67 14.98; Ge23 7.78 5.76 13.78; Si27 7.80 9.61 13.78; H159 6.18 6.89 17.10; Si161 10.97 9.84 18.62; Si162 7.50 7.58 17.18; H163 9.96 9.56 17.57; H164 7.29 8.92 17.78; H165 8.39 6.79 18.07; Si166 13.14 9.28 17.90; H167 14.14 10.02 18.71; H168 13.37 7.83 18.06; H169 13.34 9.64 16.47; H170 10.89 11.27 18.99; H171 10.63 9.02 19.82"}, "notes_on_the_results": {"doubts": ["The path's start lies 1.74 eV above the adsorbed complex. No path up to it was converged, so a higher saddle may lie there. Or a much easier way may start from that complex.", "Another proposed path, which might be lower, came to nothing in DFT. The path has a hump, at which no saddle was found."]}, "run_times": ["relaxations with the learned potential PET-MAD and D3(BJ) (160 atoms): 23 s on 8 vCPUs (AMD EPYC).", "search for the step's paths with the learned potential PET-MAD and D3(BJ) (171 atoms): 3,373 s on 16 vCPUs (AMD EPYC).", "r²SCAN+rVV10 relaxation in our DFT code, with the learned potential PET-MAD choosing the steps, 5 runs (160 to 171 atoms): 68 to 198 s each on 16 vCPUs (AMD EPYC).", "r²SCAN+rVV10 single point in our DFT code, with a search for lower electronic states, 8 runs (160 to 171 atoms): 116 to 252 s each on 16 vCPUs (AMD EPYC).", "r²SCAN+rVV10 relaxation of a molecule in our DFT code, with the learned potential PET-MAD choosing the steps, 2 runs (8 to 11 atoms): 22 to 39 s each on 8 vCPUs (AMD EPYC).", "r²SCAN+rVV10 single point of a molecule in our DFT code, with a search for lower electronic states, 2 runs (8 to 11 atoms): 31 to 39 s each on 8 vCPUs (AMD EPYC).", "r²SCAN+rVV10 search for saddles and their ends in our DFT code, with the learned potential PET-MAD choosing the steps (171 atoms): 8,509 s on 16 vCPUs (AMD EPYC).", "rev-vdW-DF2 single point of a molecule in our DFT code, with a search for lower electronic states, 2 runs (8 to 11 atoms): 13 to 24 s each on 8 vCPUs (AMD EPYC).", "RPBE single point of a molecule in our DFT code, with a search for lower electronic states, 2 runs (8 to 11 atoms): 8 to 14 s each on 8 vCPUs (AMD EPYC).", "HSE06-D3(BJ) single point of a molecule in our DFT code, with a search for lower electronic states, 2 runs (8 to 11 atoms): 25 to 28 s each on 8 vCPUs (AMD EPYC).", "ωB97M-V single point of a molecule in our DFT code, with a search for lower electronic states, 2 runs (8 to 11 atoms): 118 to 129 s each on 8 vCPUs (AMD EPYC, Intel Xeon).", "rev-vdW-DF2 single point in our DFT code, with a search for lower electronic states (160 atoms): 84 s on 16 vCPUs (AMD EPYC).", "RPBE single point in our DFT code, with a search for lower electronic states (160 atoms): 55 s on 16 vCPUs (AMD EPYC).", "HSE06-D3(BJ) single point in our DFT code, with a search for lower electronic states (160 atoms): 19 s on one H200.", "ωB97M-V single point in our DFT code, with a search for lower electronic states (160 atoms): 69 s on one H200.", "rev-vdW-DF2 single points on 4 structures in our DFT code, with a search for lower electronic states (171 atoms): 547 s on 16 vCPUs (AMD EPYC).", "RPBE single points on 4 structures in our DFT code, with a search for lower electronic states (171 atoms): 359 s on 16 vCPUs (Intel Xeon).", "HSE06-D3(BJ) single points on 4 structures in our DFT code, with a search for lower electronic states (171 atoms): 95 s on one H200.", "ωB97M-V single points on 4 structures in our DFT code, with a search for lower electronic states (171 atoms): 283 s on one H200.", "r²SCAN+rVV10 force constants by finite differences in our DFT code, 5 runs (160 to 171 atoms): 489 to 2,228 s each on 16 vCPUs (AMD EPYC).", "r²SCAN+rVV10 force constants by finite differences in our DFT code, 2 runs (8 to 11 atoms): 249 to 328 s each on 8 vCPUs (AMD EPYC).", "single points of a molecule or a capped cluster in HSE06-D3(BJ), ωB97M-V, r²SCAN+rVV10, in a triple-zeta basis, in our DFT code, 7 runs (8 to 25 atoms): 5 to 33 s each on 8 vCPUs (AMD EPYC, Intel Xeon).", "CCSD(T) of a molecule or a capped cluster in a triple-zeta basis, with MP2 in a quadruple-zeta one, in our DFT code, 3 runs (8 to 14 atoms): 13 to 48 s each on 8 vCPUs (AMD EPYC, Intel Xeon).", "CCSD(T) of a molecule or a capped cluster in a triple-zeta basis, with MP2 in a quadruple-zeta one, in our DFT code, 4 runs (17 to 25 atoms): 48 to 194 s each on 16 vCPUs (AMD EPYC)."]}